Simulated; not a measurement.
{"formula": "Sc4AuPSe2", "space_group": "P2/m", "property": "Bader charges", "method": {"name": "r²SCAN, with Bader's analysis of the density", "program": "our DFT code", "known_error": "In our tests on over 100 crystals, our DFT code's and VASP's mean charges of an element differed by 0.01 e in the median, and by about 0.3 e at most, in perchlorates, where our DFT code's match a calculation with all the electrons."}, "notes": ["A Bader charge is not an oxidation state: in a salt it's usually smaller, and in an alloy it also counts how the atoms share the space.", "Our own script averages the atoms' charges, and gives any maximum of the density on a bond between two like atoms of a non-metal or metalloid to those atoms.", "Electrons between the atoms, as in an electride, count as an atom's unless the density has a maximum there.", "The values leave out spin–orbit coupling."], "structure": {"cell": {"a": 6.706, "b": 3.794, "c": 6.748, "beta": 108.43}, "sites": [["Sc", "2m", 0.2342, 0, 0.7347], ["Sc", "2n", 0.2442, 0.5, 0.259], ["Au", "1a", 0, 0, 0], ["P", "1f", 0, 0.5, 0.5], ["Se", "1e", 0.5, 0.5, 0], ["Se", "1g", 0.5, 0, 0.5]], "relaxed_in": "r²SCAN", "starting_structure": "a calculated one from the Alexandria database"}, "values": {"mean_charges_e": {"Sc": 1.65, "Au": -1.78, "P": -1.91, "Se": -1.45}, "mean_basin_volumes_Å3": {"Sc": 11.2, "Au": 31.4, "P": 28.2, "Se": 29.3}}, "ground_state": {"method": "r²SCAN", "program": "our DFT code", "energy_above_hull_meV_per_atom": 95, "magnetic_order": "none"}, "run_times": {"this_property": ["Our DFT code, r²SCAN single point with Bader charges (8 atoms, 560 k-points): 8 s on 16 vCPUs (AMD EPYC)."]}}